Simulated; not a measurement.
{"formula": "YbPO4", "space_group": "I4_1/amd", "property": "relaxed structure and ground state", "method": {"name": "AM05", "program": "VASP 6.6.1", "in_general": "The crystal is relaxed with density functional theory in VASP, a plane-wave PAW code, using AM05, a GGA functional, with spin. DFT starts from a learned potential's guess (PET-MAD or PET-OMat) where that lies near the starting structure, and from the starting structure too where the guess goes far. A few collinear magnetic orders are tried wherever a moment survives, and the relaxation keeps the starting symmetry unless such an order lowers it. All this is at 0 K, for perfectly ordered crystals, without zero-point energy, spin–orbit coupling, a Hubbard U or long-range dispersion forces. VASP gives the energies, forces and stresses, and our own optimiser moves the atoms and the cell, with the stress corrected for the finite cutoff.", "caveats": ["The ground state's runs didn't search the filling of the open d or f shell, so a state of lower energy, perhaps with a gap, may have been missed."]}, "notes": ["Yb's 4f electrons are in the valence. Functionals often place such levels poorly, and we haven't tested AM05 on them."], "values": {"volume_Å3_per_atom": 11.75, "density_g_per_cm3": 6.31, "band_gap_eV": 0.0, "magnetic_order": "ferromagnetic", "net_spin_moment_μB_per_formula_unit": 1.0, "largest_atomic_spin_moment_μB": 0.81}, "structure": {"origin_choice": 2, "cell": {"a": 6.862, "c": 5.99}, "sites": [["Yb", "4a", 0, 0.75, 0.125], ["P", "4b", 0, 0.25, 0.375], ["O", "16h", 0, 0.0741, 0.2136]], "relaxed_in": "AM05", "starting_structure": "a measured one from the Crystallography Open Database", "before_relaxation": {"space_group": "I4_1/amd", "origin_choice": 2, "cell": {"a": 6.809, "c": 5.964}, "sites": [["Yb", "4a", 0, 0.75, 0.125], ["P", "4b", 0, 0.25, 0.375], ["O", "16h", 0, 0.074, 0.215]]}}, "measured": ["Measured at an unlisted temperature: a = 6.809 Å and c = 5.964 Å (Ni et al., American Mineralogist 80, 21, 1995; COD 9001660). The relaxed volume is 2.0% larger. In the measured cell, the relaxed fractional coordinates put every atom within 0.01 Å of its measured place."], "notes_on_the_results": {"notes": ["Relaxed YbPO₄: space group I4_1/amd, 12 atoms in the primitive cell, 11.75 Å³ per atom, 6.31 g/cm³", "Neighbours: Yb has 8 O (4 at 2.29 and 4 at 2.36 Å) [distorted YbO₈ triangular dodecahedron]. P has 4 O at 1.55 Å. O has 1 P at 1.55 Å and 2 Yb at 2.29 and 2.36 Å. The shortest Yb–Yb distance is 3.74 Å.", "Elemental O couldn't be calculated in AM05, so there is no formation energy.", "Magnetism: ferromagnetic, with a net moment of 1.00 μB per formula unit (μ₀M = 0.165 T). The moments within atomic spheres, whose radii are about 0.4 of each atom's shortest bond and so grow with it, are Yb 0.81, O 0.04 μB.", "This is the lowest state found from 12 collinear starts. On the structure relaxed from parallel spins, rougher runs with fewer k-points give the states these energies in meV per Yb, by the share of Yb–Yb pairs that are opposed: parallel, 0; 1/4 at 3.74 Å, 1/4 at 5.65 Å and half at 5.70 Å, +16.5; 1/4 at 3.74 Å, 3/4 at 5.65 Å and half at 5.70 Å, +24; half at 3.74 Å, half at 5.65 Å and all at 5.70 Å, +28; all at 3.74 Å, all at 5.65 Å and none at 5.70 Å, +56. An order that turns over less often, as with two layers up and two down, or unevenly, as with one spin in four, lies closer to parallel spins, at +16.5 meV per Yb in the rougher runs, but isn't counted as the best other state. The list leaves out further states, from +29 up.", "Band gap (AM05): none, so it is a metal. The density of states at the Fermi level, averaged over about 0.1 eV, is 1.86 per eV per atom. Its spin polarisation is 100%, in favour of the minority spin. It is a half-metal: the majority spin has a gap of 6.06 eV, with the Fermi level 0.38 eV above the gap's lower edge."]}, "run_times": {"this_calculation": ["VASP, AM05 single point, 12 runs (12 atoms): from 1.8 min (5×5×5 k-mesh, light settings) to 30 min (128 k-points, spin-polarised, light settings) on 16 vCPUs, summing to 2.0 h.", "VASP, AM05 single point, 5 runs (spin-polarised, light settings): from 4.3 min (24 atoms, 48 k-points) to 2.4 h (48 atoms, 24 k-points) on 32 vCPUs, summing to 2.8 h.", "The learned potential PET-OMat, finite-difference Hessian to precondition DFT's relaxation, 3 runs (12 atoms): 8 to 11 s each on 4 vCPUs (AMD EPYC), summing to 29 s.", "VASP, AM05 relaxation, 3 runs (12 atoms, spin-polarised): from 8.4 min (144 k-points, 4 steps) to 15 min (7×7×7 k-mesh, 3 steps) on 16 vCPUs (AMD EPYC), summing to 33 min.", "VASP, AM05 single point with band energies (12 atoms, 7×7×7 k-mesh, bands at 103 k-points, spin-polarised): 7.6 min on 16 vCPUs (AMD EPYC).", "Together these used 133 vCPU-hours."]}}